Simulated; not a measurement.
{"formula": "Ru2CrSn", "space_group": "Fm-3m", "property": "a calculation that gave no result", "of": {"calculation": "the Boltzmann equation for a magnet"}, "method": {"name": "An attempt at harmonic phonons and their coupling to each spin's electrons by linear response in PBEsol, without spin–orbit coupling, and then at the Boltzmann equation", "program": "dft"}, "notes": ["The remaining notes are on the crystal's structure and ground state.", "r²SCAN can give a metal moments that are too large, or that the real one lacks, and can choose the wrong order."], "structure": {"cell": {"a": 6.189}, "sites": [["Ru", "8c", 0.25, 0.25, 0.25], ["Cr", "4a", 0, 0, 0], ["Sn", "4b", 0.5, 0.5, 0.5]], "relaxed_in": "r²SCAN", "starting_structure": "a calculated one from the Materials Cloud three-dimensional crystals database, as copied in the data set Massive Atomic Diversity"}, "ground_state": {"method": "r²SCAN", "program": "dft", "energy_above_hull_meV_per_atom": 0, "magnetic_order": "antiferromagnetic"}, "notes_on_the_results": {"notes": ["No value is given. The calculation couldn't be completed. There were 2 runs, in which the phonons' mesh, the k-points and the Fermi surface's mesh stood for supercells of the following widths. At 12, 37 and 98 Å, the run couldn't be completed. At 17, 35 and 104 Å, the same happened. For the linear response, the crystal was first relaxed again in PBEsol, where its volume is 1.9% smaller. The moments within its atoms' spheres are 12% below the ground state's.", "The remaining notes are on the crystal's structure and ground state.", "Spin–orbit coupling takes the ground state's density of states at the Fermi level from 0.04 to 0.43 per eV per atom."]}, "run_times": {"this_calculation": ["PBEsol single point (16 atoms, 36 k-points, spin-polarised): 13 s on 4 vCPUs (AMD EPYC).", "PBEsol single point (16 atoms, 392 k-points, spin-polarised): 20 s on 16 vCPUs (AMD EPYC).", "PBEsol relaxation (16 atoms, 144 k-points, spin-polarised, 4 steps): 12 s on 16 vCPUs (AMD EPYC).", "PBEsol DFPT electron–phonon coupling with its ground state and Boltzmann resistivity, stopped by an error, 2 runs (16 atoms, spin-polarised): 8.2 h (128 k-points, 16-point q-mesh) and 8.8 h (243 k-points, 9-point q-mesh) on 60 vCPUs (Intel Xeon).", "Together these used 1019 vCPU-hours."]}}